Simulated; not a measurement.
{"material": "amorphous Y₀.₈Al₀.₂O₁.₅ on GaN", "family": "amorphous insulators on GaN and silicon carbide", "design": {"channel": "GaN", "host": "Y", "guest": "Al", "share": 0.2, "nitrogen": 0}, "what": "one cell of amorphous Y₀.₈Al₀.₂O₁.₅", "formula": "Al8Y32O60", "method": "Quenched from the melt with the learned potential PET-MAD, which also gave the vibrations, and relaxed with its cell in r²SCAN (our DFT code). The gap with vibrations is from one snapshot, so its difference from the gap at rest is noisy. A gap is at Γ. It passes over one filled level for every 20 anions, and up to as many empty ones that are spread over fewer than ten atoms. The optical permittivity is from r²SCAN in VASP.", "check_against_measurements": {"summary": "Barriers for holes were compared with 18 photoemission values from three groups, mostly of simple oxides on GaN. A change of insulator within one group's values was 0.63 eV off, against 1.03 eV for predicting no change, but among the metal oxides alone it was hardly better than predicting no change. Barriers for electrons failed the same check (1.6 eV off, no better than no change), and oxynitrides, the interface's own dipole and the other properties are unchecked.", "properties": {"barrier for holes": {"bar": "missed, with an error in a change of 0.63 eV, where 0.5 was allowed and predicting no change gives 1.03", "least_change_taken_as_resolved": "0.65 eV"}}, "failed": {"barrier for electrons": "an error in a change of 1.63 eV, against a bar of 0.50 and 1.60 for predicting no change"}}, "known_limit": "Against 12 measured cases on GaN and SiC, ten of this method's conduction edges were within about 0.8 eV, as often high as low. MgO's was about 3 eV too low, and that of an oxide of Al and Ti 1.5 eV too high. So a change in the barrier for electrons between insulators was no better than predicting none.", "caveats": ["By our own rule, a cell is partly crystallised if its cations' strongest Bragg peak is over half a perfect crystal's. Glassy ones have 0.15 to 0.4 of it, and some lie between.", "The hybrid's gaps of these glasses can miss those of real films by about 2 eV either way. Silica's is 9.9 eV against a measured 8.9 (Afanas'ev and Stesmans, 2000), and MgO's barriers on GaN are 2.3 eV for holes and 0.1 for electrons, against a measured 1.2 and 2.8 (Supardan and colleagues, 2019)."], "quench_ps": 13.8, "partly_crystallised": false, "density_g_cm3": 4.801, "optical_permittivity_zz": 3.647, "gap_ev": {"r2scan": 4.293, "hse06": 5.306, "dielectric_dependent_pbe0": 6.263, "dielectric_dependent_pbe0_with_vibrations": 6.192}, "cations": {"Al": {"anions_around": 4.0, "median_bond_angstrom": 1.763}, "Y": {"anions_around": 6.75, "median_bond_angstrom": 2.315}}, "largest_force_left_ev_angstrom": 0.042, "structure_from_learned_potential": {"lattice_angstrom": [[11.287, 0.0, 0.0], [0.0, 11.287, 0.0], [0.0, 0.0, 11.287]], "sites_fractional": [["Al", 0.4005, 0.9076, 0.9818], ["Y", 0.4038, 0.9432, 0.4316], ["Al", 0.0497, 0.5532, 0.7839], ["Y", 0.6063, 0.463, 0.6408], ["Y", 0.9141, 0.1988, 0.5742], ["O", 0.7465, 0.2848, 0.2158], ["O", 0.1188, 0.8698, 0.9869], ["Y", 0.309, 0.5712, 0.4966], ["O", 0.4631, 0.284, 0.9691], ["O", 0.4971, 0.5963, 0.5319], ["O", 0.0048, 0.0394, 0.2378], ["O", 0.1219, 0.6767, 0.8483], ["O", 0.9069, 0.6969, 0.0075], ["Y", 0.629, 0.3597, 0.0769], ["O", 0.3483, 0.9813, 0.1112], ["O", 0.5534, 0.9593, 0.3171], ["O", 0.0163, 0.292, 0.2166], ["O", 0.4813, 0.4958, 0.1112], ["Y", 0.3632, 0.177, 0.092], ["O", 0.5157, 0.7158, 0.2733], ["Y", 0.8875, 0.887, 0.3016], ["O", 0.056, 0.0657, 0.5116], ["Al", 0.1326, 0.767, 0.3493], ["O", 0.3898, 0.4983, 0.3158], ["Y", 0.7501, 0.6268, 0.8802], ["O", 0.53, 0.8272, 0.5571], ["Y", 0.917, 0.6345, 0.5442], ["Y", 0.9626, 0.9126, 0.5967], ["O", 0.2431, 0.8729, 0.3327], ["O", 0.9049, 0.0332, 0.9491], ["O", 0.0719, 0.5405, 0.6275], ["O", 0.9666, 0.2734, 0.97], ["O", 0.3413, 0.9918, 0.8629], ["Y", 0.6966, 0.0265, 0.9185], ["O", 0.8947, 0.7609, 0.7012], ["Y", 0.8334, 0.3348, 0.8379], ["Y", 0.0969, 0.1724, 0.3407], ["Y", 0.1606, 0.9539, 0.1471], ["O", 0.6098, 0.6763, 0.734], ["O", 0.7705, 0.1825, 0.438], ["Y", 0.6489, 0.1656, 0.6015], ["O", 0.8992, 0.5199, 0.811], ["O", 0.7698, 0.3155, 0.6489], ["O", 0.7628, 0.756, 0.2458], ["O", 0.5524, 0.932, 0.0057], ["Y", 0.3142, 0.5795, 0.8738], ["Y", 0.068, 0.455, 0.3278], ["Y", 0.4103, 0.2817, 0.4102], ["O", 0.7272, 0.2157, 0.9723], ["O", 0.7473, 0.8418, 0.8697], ["Y", 0.1534, 0.3512, 0.6555], ["O", 0.903, 0.5295, 0.3651], ["O", 0.2695, 0.1253, 0.4199], ["Y", 0.6493, 0.7004, 0.424], ["O", 0.4255, 0.4679, 0.7728], ["O", 0.9988, 0.249, 0.7369], ["O", 0.7904, 0.8241, 0.4871], ["O", 0.5816, 0.3429, 0.4818], ["O", 0.1721, 0.6186, 0.3701], ["Y", 0.6098, 0.8578, 0.1746], ["Y", 0.6467, 0.127, 0.2997], ["Y", 0.8413, 0.5921, 0.1738], ["O", 0.7575, 0.0085, 0.1869], ["O", 0.6613, 0.5245, 0.2893], ["O", 0.6478, 0.4258, 0.842], ["O", 0.2805, 0.3904, 0.513], ["Al", 0.5056, 0.3516, 0.8372], ["Y", 0.8815, 0.1696, 0.1148], ["Y", 0.4127, 0.0868, 0.7153], ["Y", 0.1111, 0.3618, 0.0527], ["O", 0.2925, 0.9548, 0.6072], ["O", 0.0389, 0.3111, 0.4709], ["O", 0.2325, 0.1734, 0.6789], ["O", 0.2624, 0.3292, 0.194], ["O", 0.1528, 0.4428, 0.8386], ["O", 0.247, 0.5331, 0.06], ["O", 0.4924, 0.2271, 0.2331], ["O", 0.818, 0.0339, 0.6417], ["O", 0.0246, 0.52, 0.1448], ["Y", 0.7523, 0.3905, 0.3956], ["Al", 0.3379, 0.464, 0.1674], ["Al", 0.4836, 0.7052, 0.6459], ["Y", 0.0983, 0.6776, 0.0543], ["O", 0.049, 0.7882, 0.2157], ["O", 0.7353, 0.5177, 0.0391], ["O", 0.4887, 0.1111, 0.5069], ["O", 0.3328, 0.694, 0.6852], ["O", 0.068, 0.9498, 0.7567], ["O", 0.5167, 0.2541, 0.7186], ["Y", 0.0654, 0.1196, 0.8713], ["Al", 0.5182, 0.5645, 0.2475], ["O", 0.6006, 0.0216, 0.7449], ["Al", 0.2054, 0.0758, 0.5595], ["Y", 0.9428, 0.8487, 0.8866], ["Y", 0.6981, 0.8608, 0.6762], ["Y", 0.2323, 0.844, 0.7877], ["O", 0.3517, 0.7651, 0.9378], ["O", 0.174, 0.1547, 0.0345], ["O", 0.0192, 0.7941, 0.4527], ["O", 0.7407, 0.5558, 0.5334]]}, "structure_after_r2scan": {"lattice_angstrom": [[11.391, 0.057, -0.074], [0.057, 11.476, 0.175], [-0.074, 0.175, 10.642]], "sites_fractional": [["Al", 0.4024, 0.9208, 0.0172], ["Y", 0.4066, 0.9553, 0.4173], ["Al", 0.0507, 0.5629, 0.7794], ["Y", 0.6173, 0.4711, 0.6182], ["Y", 0.9081, 0.1898, 0.5866], ["O", 0.7474, 0.2567, 0.1964], ["O", 0.1273, 0.8629, 0.9989], ["Y", 0.2911, 0.5612, 0.5535], ["O", 0.4099, 0.2491, 0.9087], ["O", 0.4808, 0.5984, 0.5437], ["O", 0.0071, 0.0344, 0.2618], ["O", 0.1166, 0.6847, 0.8433], ["O", 0.9172, 0.6864, 0.0049], ["Y", 0.6376, 0.3543, 0.0534], ["O", 0.3539, 0.9794, 0.1618], ["O", 0.5719, 0.9174, 0.3031], ["O", 0.0098, 0.2979, 0.2375], ["O", 0.4837, 0.4908, 0.0714], ["Y", 0.3585, 0.1665, 0.0863], ["O", 0.551, 0.6958, 0.2187], ["Y", 0.8914, 0.8787, 0.302], ["O", 0.0615, 0.063, 0.5284], ["Al", 0.1341, 0.759, 0.371], ["O", 0.4219, 0.482, 0.299], ["Y", 0.7684, 0.65, 0.8629], ["O", 0.5268, 0.8346, 0.5496], ["Y", 0.9036, 0.6275, 0.5511], ["Y", 0.9573, 0.9124, 0.6033], ["O", 0.2361, 0.871, 0.3645], ["O", 0.9147, 0.0344, 0.958], ["O", 0.0904, 0.5407, 0.6196], ["O", 0.973, 0.2592, 0.9852], ["O", 0.3136, 0.005, 0.9091], ["Y", 0.7138, 0.0488, 0.9057], ["O", 0.8679, 0.7772, 0.7205], ["Y", 0.8685, 0.356, 0.8443], ["Y", 0.1057, 0.1732, 0.3515], ["Y", 0.1634, 0.9491, 0.1705], ["O", 0.6023, 0.7029, 0.7552], ["O", 0.7688, 0.1705, 0.4357], ["Y", 0.6364, 0.181, 0.5928], ["O", 0.8928, 0.5463, 0.7513], ["O", 0.7696, 0.3247, 0.6491], ["O", 0.7806, 0.7422, 0.2394], ["O", 0.5436, 0.9848, 0.009], ["Y", 0.3933, 0.59, 0.8963], ["Y", 0.0819, 0.4542, 0.3616], ["Y", 0.4151, 0.2929, 0.3999], ["O", 0.7247, 0.2346, 0.9276], ["O", 0.7391, 0.8485, 0.9188], ["Y", 0.1492, 0.3454, 0.67], ["O", 0.902, 0.5141, 0.3782], ["O", 0.2782, 0.1251, 0.4362], ["Y", 0.6366, 0.7429, 0.4012], ["O", 0.311, 0.4492, 0.7509], ["O", 0.9998, 0.2395, 0.7479], ["O", 0.7853, 0.8587, 0.4822], ["O", 0.5964, 0.3531, 0.4606], ["O", 0.187, 0.6179, 0.3865], ["Y", 0.6448, 0.848, 0.1228], ["Y", 0.6387, 0.1044, 0.2857], ["Y", 0.8523, 0.5755, 0.1664], ["O", 0.7686, 0.9956, 0.1712], ["O", 0.6806, 0.4831, 0.2275], ["O", 0.5388, 0.4605, 0.8179], ["O", 0.2573, 0.3872, 0.4869], ["Al", 0.4311, 0.3553, 0.7881], ["Y", 0.8972, 0.1543, 0.1303], ["Y", 0.4068, 0.0983, 0.7629], ["Y", 0.1073, 0.3631, 0.0638], ["O", 0.3122, 0.963, 0.6344], ["O", 0.0346, 0.3019, 0.4907], ["O", 0.2234, 0.1674, 0.7074], ["O", 0.2734, 0.326, 0.1897], ["O", 0.0764, 0.433, 0.863], ["O", 0.2593, 0.5342, 0.0463], ["O", 0.5022, 0.2297, 0.2037], ["O", 0.816, 0.0331, 0.6815], ["O", 0.0397, 0.5192, 0.1602], ["Y", 0.7676, 0.362, 0.3668], ["Al", 0.3491, 0.456, 0.1559], ["Al", 0.4849, 0.7156, 0.6467], ["Y", 0.1139, 0.6706, 0.0582], ["O", 0.0563, 0.7833, 0.2258], ["O", 0.7727, 0.4862, 0.9856], ["O", 0.5173, 0.1148, 0.4496], ["O", 0.3461, 0.7012, 0.7141], ["O", 0.0713, 0.9437, 0.7642], ["O", 0.4745, 0.2704, 0.6622], ["Y", 0.0799, 0.1115, 0.8828], ["Al", 0.5408, 0.5474, 0.2183], ["O", 0.5892, 0.0373, 0.7368], ["Al", 0.2106, 0.0703, 0.581], ["Y", 0.946, 0.8557, 0.9041], ["Y", 0.6887, 0.8768, 0.6739], ["Y", 0.2376, 0.8432, 0.8095], ["O", 0.3779, 0.7776, 0.9665], ["O", 0.1634, 0.1386, 0.0785], ["O", 0.0131, 0.7803, 0.4713], ["O", 0.7211, 0.6022, 0.5249]]}, "run_times": ["r²SCAN and HSE06 on the channel's crystal in our DFT code (4 atoms): 11 s on 16 vCPUs (Intel Xeon).", "melt, quench and vibrations of the glass with PET-MAD, 6 runs (100 atoms): 1,628 to 1,835 s each on 4 vCPUs (AMD EPYC, Intel Xeon).", "r²SCAN relaxation of the glass in our DFT code, 6 runs (100 atoms): 88 to 340 s each on 16 vCPUs (AMD EPYC, Intel Xeon).", "levels of the glass in our DFT code, once with HSE06 and twice with dielectric-dependent PBE0, 6 runs (100 atoms): 212 to 380 s each on 16 vCPUs (AMD EPYC, Intel Xeon).", "melt and quench of the insulator on the channel with PET-MAD, 10 runs (287 atoms): 1,288 to 1,955 s each on 16 vCPUs (AMD EPYC).", "r²SCAN relaxation of the stack in our DFT code, 10 runs (377 atoms): 424 to 1,446 s each on 16 vCPUs (AMD EPYC, Intel Xeon)."]}